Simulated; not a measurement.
{"formula": "KCr(CO3)(PO4)", "space_group": "P2_1", "property": "band gap", "method": {"name": "HSE06, without phonons or spin–orbit coupling", "program": "dft", "known_error": "In our tests on 44 magnetic insulators of 3d metals, HSE06 missed the measured gap, mostly an edge of absorption, by 0.7 eV on average, and was usually too wide."}, "notes": ["The least direct gap is taken within one spin.", "HSE06's band edges were sought on its k-mesh, at points where the ground state's bands lie at or near their edges, and where its own levels pointed to a narrower gap. So a place that symmetry doesn't fix is usually taken from those bands, and is only rough.", "Coordinates of k are in the reciprocal axes of the conventional cell.", "The remaining notes are on the crystal's structure and ground state.", "r²SCAN+U can choose the wrong magnetic order, or give one to a crystal that really has none."], "caution": "The crystal's structure or ground state is in some doubt; see the notes after the results.", "values": {"band_gap_eV": 2.28, "gap_type": "indirect", "valence_top_at": "zone-boundary point k = (0, 0, 0.5)", "conduction_bottom_at": "near k = (0.03, 0.31, 0.37)", "least_direct_gap_eV": 2.35, "least_direct_gap_at": "zone-boundary point k = (0, 0, 0.5)", "sizes_of_the_largest_moments_within_atomic_spheres_μB": {"Cr": 1.72}}, "structure": {"cell": {"a": 5.014, "b": 6.15, "c": 9.405, "beta": 81.18}, "sites": [["K", "2a", 0.0958, 0, 0.3419], ["Cr", "2a", 0.2681, 0.9292, 0.842], ["C", "2a", 0.4573, 0.9257, 0.5962], ["P", "2a", 0.3061, 0.4267, 0.9352], ["O", "2a", 0.1966, 0.9258, 0.6415], ["O", "2a", 0.0955, 0.4238, 0.0704], ["O", "2a", 0.2667, 0.622, 0.8384], ["O", "2a", 0.2682, 0.2314, 0.837], ["O", "2a", 0.5665, 0.9298, 0.4706], ["O", "2a", 0.4093, 0.9282, 0.0257], ["O", "2a", 0.5906, 0.9208, 0.7085]], "relaxed_in": "r²SCAN+U (U = 1 eV on Cr)", "starting_structure": "a calculated one from the Materials Project"}, "ground_state": {"method": "r²SCAN+U", "program": "dft", "energy_above_hull_meV_per_atom": 51, "band_gap_eV": 0.67, "magnetic_order": "ferromagnetic", "kind_of_order_is_decided_in_this_method": false}, "notes_on_the_results": {"notes": ["Both edges belong to the majority spin.", "The remaining notes are on the crystal's structure and ground state.", "The crystal's relaxation moved far from the starting structure.", "The magnetic order is undecided, since the lowest states are too close to rank with confidence."]}, "run_times": {"this_property": ["HSE06 single point with band energies (22 atoms, 30 k-points, bands at 9 k-points, spin-polarised): 58 s on 16 vCPUs (AMD EPYC)."]}}